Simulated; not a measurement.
{"formula": "Zn4CrSe5", "space_group": "Cm", "property": "band gap", "method": {"name": "HSE06, without phonons or spin–orbit coupling", "program": "dft", "known_error": "In our tests on 44 magnetic insulators of 3d metals, HSE06 missed the measured gap, mostly an edge of absorption, by 0.7 eV on average, and was usually too wide."}, "notes": ["The least direct gap is taken within one spin.", "HSE06's band edges were sought on its k-mesh, at points where the ground state's bands lie at or near their edges, and where its own levels pointed to a narrower gap. So a place that symmetry doesn't fix is usually taken from those bands, and is only rough.", "HSE06 can open a false gap in a magnetic chalcogenide, pnictide or intermetallic compound of V, Cr, Fe, Co or Ni that is really a metal, or make a real gap far too wide: in one of our tests three times the measured one.", "Coordinates of k are in the reciprocal axes of the conventional cell.", "The remaining notes are on the crystal's structure and ground state.", "Without a U, r²SCAN can turn an insulating sulfide or selenide with moments into a metal, as r²SCAN did GaV₄S₈ in our tests, though most such metals had no gap in HSE06 either.", "r²SCAN can give a metal moments that are too large, or that the real one lacks, and can choose the wrong order.", "r²SCAN puts the magnetic metals Cr, Fe and Co too low in energy beside many of their compounds, so this crystal's energy above the hull may be too high."], "caution": "Some of these results are doubtful; see the notes after them.", "structure": {"cell": {"a": 13.38, "b": 3.983, "c": 9.829, "beta": 118.34}, "sites": [["Zn", "2a", 0, 0, 0], ["Zn", "2a", 0.2023, 0, 0.795], ["Zn", "2a", 0.4067, 0, 0.6039], ["Zn", "2a", 0.6112, 0, 0.4024], ["Cr", "2a", 0.8033, 0, 0.1929], ["Se", "2a", 0.0104, 0, 0.2553], ["Se", "2a", 0.1969, 0, 0.0423], ["Se", "2a", 0.4018, 0, 0.8508], ["Se", "2a", 0.604, 0, 0.6482], ["Se", "2a", 0.8094, 0, 0.4543]], "relaxed_in": "r²SCAN", "starting_structure": "a guess, made by putting other elements into another crystal's structure, and relaxing or resizing it with learned potentials"}, "values": {"band_gap_eV": 0.69, "gap_type": "indirect", "valence_top_at": "Γ", "conduction_bottom_at": "zone-boundary point k = (0.5, 0.5, 0)", "least_direct_gap_eV": 1.41, "least_direct_gap_at": "near k = (0, 0.44, 0)"}, "ground_state": {"method": "r²SCAN", "program": "dft", "energy_above_hull_meV_per_atom": 74, "band_gap_eV": 0.0, "magnetic_order": "ferromagnetic", "kind_of_order_is_decided_in_this_method": false}, "notes_on_the_results": {"notes": ["Both edges belong to the majority spin.", "HSE06's state is the lower of two that were found with the d or f orbitals filled differently, by 17 meV per atom.", "The structure was relaxed as a metal's, since r²SCAN leaves it no gap.", "The remaining notes are on the crystal's structure and ground state.", "The magnetic order is undecided, since the lowest states are too close to rank with confidence."]}, "run_times": {"this_property": ["HSE06 single point with band energies, 2 runs (10 atoms, 81 k-points, bands at 9 k-points, spin-polarised): 99 s to 1.9 min each on 16 vCPUs (AMD EPYC).", "PBEsol+U single point, 2 runs (10 atoms, 16 k-points, spin-polarised): 8 to 12 s each on 4 vCPUs (AMD EPYC).", "PBEsol+U search for the lowest filling of the orbitals (10 atoms, 16 k-points, spin-polarised, light settings): 39 s on 4 vCPUs (AMD EPYC).", "Together these used 60 vCPU-minutes."]}}